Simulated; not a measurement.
{"series": "infrared bands: on amorphous SiO₂ with 4.1 OH per nm²: SiMe₃L binds at O–H and loses L as HL", "what_changes": "the ligand L", "about": "These values are gathered from the members' own records, and the series may have further members that aren't given here. A pair of members is compared in the methods that have both. The methods disagree on it if two put it in opposite orders, each by more than any stated margin, and it's otherwise too close to tell if one is within that margin. Signs are counted likewise. A percentage is null where the mean size is within the margin. Agreement between methods doesn't show that they're right.", "quantities": [{"quantity": "the harmonic wavenumber of the mean C–H stretch of CH₃ on M, after the step, in cm⁻¹", "methods_and_checks": ["Plane-wave PAW DFT on slabs in VASP 6.6.1, with each method's force constants at its own minimum, for the atoms around the named group alone. In the quantity's name, M stands for an added group's central atom, A for one of the face's own atoms other than C, N, O or a chalcogen, and Hal for a halogen. A mean is over r²SCAN+rVV10's modes of that motion, by our code's assignment, whatever their phase or intensity, so neither it nor a highest mode need be where a member's band peaks. The other methods' modes are matched to those. Anharmonicity, which these values lack, lowers a stretch of H by about 4%, or more if it's hydrogen-bonded. Against 27 measured bands of groups on oxides and nitrides, mostly as powders or films, r²SCAN+rVV10's wavenumbers (with anharmonicity for stretches of H, and otherwise harmonic) are a median 1.5% off, or 27 cm⁻¹, with 11 too high. 25 are within 6%, and the worst is 9% off. Of 24 differences of 20 cm⁻¹ or more between like bands, 19 have the right sign, and their median error is 60%. 2 more measured bands couldn't be matched with a calculated one. 1 hadn't finished, and couldn't turn the verdict. That missed our marks, which were a median of 2.5%, nine in ten within 6%, four signs in five, and differences to 50%."], "members": [{"member": "Cl", "note": "Here it's the mean C–H stretch of CH₃ on Si.", "r²SCAN+rVV10": 3066.0, "rev-vdW-DF2": 2982.0, "PBEsol": 3003.0}, {"member": "OEt", "note": "Here it's the mean C–H stretch of CH₃ on Si.", "r²SCAN+rVV10": 3073.0, "rev-vdW-DF2": 2990.0, "PBEsol": 3010.0}], "agreement": {"margin": 10.0, "all methods": {"on_each_member's_sign": {"agree": 2, "disagree": 0}, "on_each_pair's_order": {"agree": 0, "disagree": 0, "too_close_to_tell": 1}}, "rev-vdW-DF2 against r²SCAN+rVV10": {"on_each_member's_sign": {"agree": 2, "disagree": 0}, "on_each_pair's_order": {"agree": 0, "disagree": 0, "too_close_to_tell": 1}, "mean_difference": -83.5, "mean_absolute_difference_as_percent_of_the_mean_size": 2.7, "mean_absolute_difference_in_changes_between_members_as_percent_of_their_mean_size": null}, "PBEsol against r²SCAN+rVV10": {"on_each_member's_sign": {"agree": 2, "disagree": 0}, "on_each_pair's_order": {"agree": 0, "disagree": 0, "too_close_to_tell": 1}, "mean_difference": -63.0, "mean_absolute_difference_as_percent_of_the_mean_size": 2.1, "mean_absolute_difference_in_changes_between_members_as_percent_of_their_mean_size": null}}}, {"quantity": "the harmonic wavenumber of the highest heavy-atom stretch of O on A and M, after the step, in cm⁻¹", "methods_and_checks": ["Plane-wave PAW DFT on slabs in VASP 6.6.1, with each method's force constants at its own minimum, for the atoms around the named group alone. In the quantity's name, M stands for an added group's central atom, A for one of the face's own atoms other than C, N, O or a chalcogen, and Hal for a halogen. A mean is over r²SCAN+rVV10's modes of that motion, by our code's assignment, whatever their phase or intensity, so neither it nor a highest mode need be where a member's band peaks. The other methods' modes are matched to those. Anharmonicity, which these values lack, lowers a stretch of H by about 4%, or more if it's hydrogen-bonded. Against 27 measured bands of groups on oxides and nitrides, mostly as powders or films, r²SCAN+rVV10's wavenumbers (with anharmonicity for stretches of H, and otherwise harmonic) are a median 1.5% off, or 27 cm⁻¹, with 11 too high. 25 are within 6%, and the worst is 9% off. Of 24 differences of 20 cm⁻¹ or more between like bands, 19 have the right sign, and their median error is 60%. 2 more measured bands couldn't be matched with a calculated one. 1 hadn't finished, and couldn't turn the verdict. That missed our marks, which were a median of 2.5%, nine in ten within 6%, four signs in five, and differences to 50%."], "members": [{"member": "Cl", "note": "Here it's the highest heavy-atom stretch of O on two Si.", "r²SCAN+rVV10": 1129.0, "rev-vdW-DF2": 1096.0, "PBEsol": 1111.0}, {"member": "OEt", "note": "Here it's the highest heavy-atom stretch of O on two Si.", "r²SCAN+rVV10": 1064.0, "rev-vdW-DF2": 1011.0, "PBEsol": 1014.0}], "agreement": {"margin": 10.0, "all methods": {"on_each_member's_sign": {"agree": 2, "disagree": 0}, "on_each_pair's_order": {"agree": 1, "disagree": 0}}, "rev-vdW-DF2 against r²SCAN+rVV10": {"on_each_member's_sign": {"agree": 2, "disagree": 0}, "on_each_pair's_order": {"agree": 1, "disagree": 0}, "mean_difference": -43.0, "mean_absolute_difference_as_percent_of_the_mean_size": 3.9, "mean_absolute_difference_in_changes_between_members_as_percent_of_their_mean_size": 30.8}, "PBEsol against r²SCAN+rVV10": {"on_each_member's_sign": {"agree": 2, "disagree": 0}, "on_each_pair's_order": {"agree": 1, "disagree": 0}, "mean_difference": -34.0, "mean_absolute_difference_as_percent_of_the_mean_size": 3.1, "mean_absolute_difference_in_changes_between_members_as_percent_of_their_mean_size": 49.2}}}, {"quantity": "the harmonic wavenumber of the mean umbrella of CH₃ on M, after the step, in cm⁻¹", "methods_and_checks": ["Plane-wave PAW DFT on slabs in VASP 6.6.1, with each method's force constants at its own minimum, for the atoms around the named group alone. In the quantity's name, M stands for an added group's central atom, A for one of the face's own atoms other than C, N, O or a chalcogen, and Hal for a halogen. A mean is over r²SCAN+rVV10's modes of that motion, by our code's assignment, whatever their phase or intensity, so neither it nor a highest mode need be where a member's band peaks. The other methods' modes are matched to those. Anharmonicity, which these values lack, lowers a stretch of H by about 4%, or more if it's hydrogen-bonded. Against 27 measured bands of groups on oxides and nitrides, mostly as powders or films, r²SCAN+rVV10's wavenumbers (with anharmonicity for stretches of H, and otherwise harmonic) are a median 1.5% off, or 27 cm⁻¹, with 11 too high. 25 are within 6%, and the worst is 9% off. Of 24 differences of 20 cm⁻¹ or more between like bands, 19 have the right sign, and their median error is 60%. 2 more measured bands couldn't be matched with a calculated one. 1 hadn't finished, and couldn't turn the verdict. That missed our marks, which were a median of 2.5%, nine in ten within 6%, four signs in five, and differences to 50%."], "members": [{"member": "Cl", "note": "Here it's the mean umbrella of CH₃ on Si.", "r²SCAN+rVV10": 1270.0, "rev-vdW-DF2": 1241.0, "PBEsol": 1214.0}, {"member": "OEt", "note": "Here it's the mean umbrella of CH₃ on Si.", "r²SCAN+rVV10": 1274.0, "rev-vdW-DF2": 1246.0, "PBEsol": 1217.0}], "agreement": {"margin": 10.0, "all methods": {"on_each_member's_sign": {"agree": 2, "disagree": 0}, "on_each_pair's_order": {"agree": 0, "disagree": 0, "too_close_to_tell": 1}}, "rev-vdW-DF2 against r²SCAN+rVV10": {"on_each_member's_sign": {"agree": 2, "disagree": 0}, "on_each_pair's_order": {"agree": 0, "disagree": 0, "too_close_to_tell": 1}, "mean_difference": -28.5, "mean_absolute_difference_as_percent_of_the_mean_size": 2.2, "mean_absolute_difference_in_changes_between_members_as_percent_of_their_mean_size": null}, "PBEsol against r²SCAN+rVV10": {"on_each_member's_sign": {"agree": 2, "disagree": 0}, "on_each_pair's_order": {"agree": 0, "disagree": 0, "too_close_to_tell": 1}, "mean_difference": -56.5, "mean_absolute_difference_as_percent_of_the_mean_size": 4.4, "mean_absolute_difference_in_changes_between_members_as_percent_of_their_mean_size": null}}}]}